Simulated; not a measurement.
{"formula": "Ca2VN3", "space_group": "Cmce", "property": "phonon spectrum", "method": {"name": "harmonic phonons by finite displacements in r²SCAN", "program": "Our DFT code for the forces and phonopy 4.13 for the interpolation, with our own scripts for the force constants and sums", "known_error": "In our tests of r²SCAN, 11 of 136 crystals with a measured structure had an imaginary mode, and in 7 crystals whose lowest mode was at 20i to 73i cm⁻¹, VASP's lay within 9 cm⁻¹ of it."}, "notes": ["The force constants are from frozen waves at 6 distinct wavevectors, on a superlattice that is at least 11 Å across.", "The LO–TO splitting is from Born charges and ε∞ found by perturbation theory in our DFT code with r²SCAN.", "The zone's boundary is listed only where a wave doubles the cell.", "The dispersion's lines are in the reciprocal axes of the conventional cell, and run from Γ up to the wave that doubles the primitive cell. A point with * is interpolated, which is least sure for the lowest branches, and can make a real mode imaginary. At ζ = 0 the longitudinal modes have their shift for that direction.", "A negative frequency is an imaginary one.", "Wavevectors q are in the reciprocal axes of the conventional cell. After ≡ comes the shortest equivalent one.", "The remaining notes are on the crystal's structure and ground state.", "The gap in r²SCAN is typically 20 to 30% too narrow, by our tests."], "caution": "Some of these results are doubtful; see the notes after them.", "structure": {"cell": {"a": 5.542, "b": 10.52, "c": 11.567}, "sites": [["Ca", "8f", 0, 0.045, 0.1469], ["Ca", "8f", 0, 0.1364, 0.5775], ["V", "8f", 0, 0.2496, 0.8392], ["N", "8e", 0.25, 0.3038, 0.25], ["N", "8f", 0, 0.084, 0.3648], ["N", "8f", 0, 0.1581, 0.966]], "relaxed_in": "r²SCAN", "starting_structure": "a guess, made by putting other elements into another crystal's structure, and relaxing or resizing it with learned potentials"}, "values": {"has_imaginary_modes": true, "most_imaginary_frequency_cm-1": -82, "most_imaginary_at": "Γ", "highest_frequency_cm-1": 997, "optical_frequencies_at_gamma_cm-1": [-82, -58, 28, 38, 41, 80, 83, 100, 110, 123, 151, 158, 164, 170, 176, 186, 195, 203, 203, 221, 233, 235, 239, 239, 241, 244, 245, 248, 261, 267, 272, 275, 282, 293, 294, 302, 308, 310, 310, 361, 366, 369, 377, 379, 383, 385, 408, 418, 427, 430, 438, 489, 493, 532, 540, 545, 547, 749, 751, 754, 759, 768, 776, 778, 850, 862, 886, 979, 997], "frequencies_at_zone_boundary_cm-1": {"q = (0, 0, 1/2)": [-74, -74, 29, 29, 49, 49, 58, 58, 81, 81, 111, 111, 122, 122, 157, 157, 166, 166, 191, 191, 202, 202, 218, 218, 239, 239, 239, 239, 254, 254, 264, 264, 272, 272, 287, 287, 296, 296, 297, 297, 324, 324, 365, 365, 376, 376, 377, 377, 405, 405, 417, 417, 441, 441, 490, 490, 536, 536, 547, 547, 752, 752, 763, 763, 767, 767, 856, 856, 885, 885, 997, 997], "q = (1, 0, 0) ≡ (0, 1, 0)": [-62, -60, -59, -52, 74, 104, 110, 111, 121, 142, 144, 156, 163, 170, 172, 176, 180, 181, 186, 189, 191, 192, 202, 223, 225, 232, 238, 238, 250, 252, 253, 263, 269, 270, 275, 278, 278, 279, 286, 287, 290, 299, 348, 349, 355, 359, 361, 381, 382, 424, 432, 434, 435, 442, 485, 490, 525, 532, 544, 560, 752, 753, 754, 768, 777, 797, 835, 862, 884, 885, 979, 989], "q = (1, 0, 1/2) ≡ (0, 1, 1/2)": [-60, -60, -56, -56, 104, 104, 118, 118, 126, 126, 148, 148, 160, 160, 164, 164, 170, 170, 182, 182, 200, 200, 225, 225, 238, 238, 238, 238, 253, 253, 253, 253, 258, 258, 281, 281, 284, 284, 286, 286, 292, 292, 346, 346, 355, 355, 367, 367, 412, 412, 425, 425, 445, 445, 486, 486, 539, 539, 542, 542, 752, 752, 761, 761, 787, 787, 851, 851, 883, 883, 985, 985], "q = (1/2, 1/2, 1/2)": [74, 74, 93, 93, 98, 98, 116, 116, 130, 130, 138, 138, 161, 161, 171, 171, 193, 193, 201, 201, 207, 207, 220, 220, 231, 231, 242, 242, 252, 252, 260, 260, 286, 286, 290, 290, 306, 306, 309, 309, 327, 327, 327, 327, 351, 351, 355, 355, 412, 412, 415, 415, 442, 442, 448, 448, 545, 545, 551, 551, 758, 758, 774, 774, 788, 788, 821, 821, 950, 950, 951, 951], "q = (1/2, 1/2, 0)": [84, 84, 91, 91, 101, 101, 113, 113, 130, 130, 136, 136, 152, 152, 178, 178, 186, 186, 191, 191, 208, 208, 222, 222, 236, 236, 244, 244, 258, 258, 268, 268, 282, 282, 290, 290, 303, 303, 310, 310, 324, 324, 329, 329, 349, 349, 354, 354, 408, 408, 411, 411, 439, 439, 460, 460, 540, 540, 554, 554, 758, 758, 775, 775, 786, 786, 822, 822, 948, 948, 953, 953]}, "dispersion_cm-1": {"(ζ, 0, 0)": {"ζ = 0": [-82, -58, 0, 0, 0, 28, 38, 80, 83, 89, 110, 123, 151, 158, 164, 170, 171, 176, 186, 195, 203, 203, 221, 233, 235, 239, 241, 244, 245, 245, 248, 261, 267, 272, 275, 282, 293, 294, 302, 308, 310, 310, 361, 366, 369, 379, 383, 385, 403, 408, 418, 427, 430, 438, 489, 493, 532, 540, 545, 547, 749, 751, 759, 768, 776, 778, 850, 862, 886, 910, 979, 997], "ζ = 1/2*": [59, 82, 92, 92, 100, 101, 105, 127, 131, 133, 146, 147, 158, 158, 169, 180, 186, 186, 186, 188, 197, 207, 211, 224, 236, 241, 243, 246, 248, 266, 270, 277, 278, 283, 284, 295, 299, 308, 312, 316, 320, 327, 329, 330, 348, 348, 352, 355, 398, 418, 420, 421, 425, 426, 459, 465, 535, 548, 548, 558, 753, 760, 775, 780, 787, 790, 814, 822, 940, 947, 956, 959], "ζ = 1": [-62, -60, -59, -52, 74, 104, 110, 111, 121, 142, 144, 156, 163, 170, 172, 176, 180, 181, 186, 189, 191, 192, 202, 223, 225, 232, 238, 238, 250, 252, 253, 263, 269, 270, 275, 278, 278, 279, 286, 287, 290, 299, 348, 349, 355, 359, 361, 381, 382, 424, 432, 434, 435, 442, 485, 490, 525, 532, 544, 560, 752, 753, 754, 768, 777, 797, 835, 862, 884, 885, 979, 989]}, "(0, ζ, 0)": {"ζ = 0": [-82, -58, 0, 0, 0, 28, 38, 41, 80, 83, 100, 110, 123, 158, 164, 170, 172, 176, 186, 195, 203, 203, 221, 234, 235, 239, 239, 241, 244, 245, 248, 267, 272, 275, 282, 285, 293, 294, 302, 308, 310, 341, 361, 366, 369, 377, 379, 385, 386, 415, 418, 427, 430, 438, 489, 493, 532, 540, 547, 551, 749, 751, 754, 759, 768, 778, 850, 862, 877, 905, 979, 997], "ζ = 1/2*": [-67, -55, -54, -34, 59, 63, 86, 106, 111, 113, 120, 128, 143, 163, 165, 172, 176, 178, 179, 188, 200, 200, 215, 227, 228, 234, 236, 240, 243, 243, 248, 260, 266, 266, 279, 281, 292, 294, 297, 300, 302, 321, 351, 364, 366, 368, 371, 379, 380, 423, 425, 431, 432, 443, 487, 491, 532, 534, 542, 556, 751, 751, 754, 768, 769, 784, 845, 862, 878, 897, 979, 993], "ζ = 1": [-62, -60, -59, -52, 74, 104, 110, 111, 121, 142, 144, 156, 163, 170, 172, 176, 180, 181, 186, 189, 191, 192, 202, 223, 225, 232, 238, 238, 250, 252, 253, 263, 269, 270, 275, 278, 278, 279, 286, 287, 290, 299, 348, 349, 355, 359, 361, 381, 382, 424, 432, 434, 435, 442, 485, 490, 525, 532, 544, 560, 752, 753, 754, 768, 777, 797, 835, 862, 884, 885, 979, 989]}, "(0, 0, ζ)": {"ζ = 0": [-82, -58, 0, 0, 0, 28, 38, 41, 80, 83, 100, 110, 123, 151, 158, 164, 170, 176, 186, 200, 203, 203, 221, 233, 235, 239, 239, 241, 244, 245, 248, 261, 267, 272, 282, 284, 293, 302, 308, 310, 310, 335, 361, 367, 369, 377, 379, 383, 385, 408, 418, 430, 438, 439, 489, 494, 532, 540, 545, 547, 751, 754, 758, 759, 768, 776, 850, 862, 883, 886, 996, 997], "ζ = 1/4*": [-80, -64, 24, 28, 29, 43, 44, 57, 80, 82, 89, 104, 140, 144, 148, 161, 165, 181, 187, 189, 201, 204, 219, 225, 238, 238, 239, 239, 249, 254, 254, 259, 278, 278, 279, 281, 287, 300, 302, 310, 314, 332, 363, 366, 372, 372, 381, 382, 392, 410, 414, 426, 440, 441, 489, 492, 533, 539, 546, 547, 751, 754, 759, 761, 767, 774, 852, 860, 884, 886, 996, 997], "ζ = 1/2": [-74, -74, 29, 29, 49, 49, 58, 58, 81, 81, 111, 111, 122, 122, 157, 157, 166, 166, 191, 191, 202, 202, 218, 218, 239, 239, 239, 239, 254, 254, 264, 264, 272, 272, 287, 287, 296, 296, 297, 297, 324, 324, 365, 365, 376, 376, 377, 377, 405, 405, 417, 417, 441, 441, 490, 490, 536, 536, 547, 547, 752, 752, 763, 763, 767, 767, 856, 856, 885, 885, 997, 997]}}, "density_of_states": {"bin_width_cm-1": 50, "percent_of_modes": [1, 5, 9, 11, 11, 13, 8, 5, 8, 3, 4, 2, 0, 0, 0, 8, 2, 2, 2, 3], "percent_imaginary": 1.8}, "mean_frequency_cm-1": null, "zero_point_energy_meV_per_atom": null, "vibrational_entropy_J_per_K_mol_atoms": null, "isochoric_heat_capacity_J_per_K_mol_atoms": null}, "ground_state": {"method": "r²SCAN", "program": "our DFT code", "energy_above_hull_meV_per_atom": 9, "magnetic_order": "none"}, "notes_on_the_results": {"notes": ["There are imaginary modes at 4 of the 6 wavevectors that were calculated. The lowest calculated mode is 82i cm⁻¹ at Γ. It has 76% of its kinetic energy on N, 14% on Ca and 11% on V. N moves furthest. So the crystal would distort at 0 K, unless zero-point motion prevents it. Heat can make such a structure stable, which harmonic phonons can't show.", "The optical frequencies at Γ are without the shift of the longitudinal modes, which takes none above the highest.", "The sums over the modes don't count as values, since they need every mode to be real. With every imaginary mode, which is 1.8% of all, taken as a real one of the same size, the sums over the zone give a mean frequency of 363 cm⁻¹, a zero-point energy of 67.5 meV per atom, and at 298 K an entropy of 20.8 and a heat capacity of 19.0 J/(K·mol of atoms). The lowest gap in the spectrum runs from 494 to 525 cm⁻¹.", "The remaining notes are on the crystal's structure and ground state.", "The crystal lies 9 meV per atom above another structure of this formula, a measured one (COD 8100807) in space group C2/c."]}, "run_times": {"this_property": ["Our DFT code, r²SCAN single point, 97 runs: from 8 s (24 atoms, 64 k-points) to 56 s (48 atoms, 32 k-points) on 16 vCPUs, summing to 38 min.", "Our DFT code, r²SCAN DFPT permittivity and Born charges with their ground state (24 atoms, 48 k-points, further k-points of its own for the field's response): 1.9 min on 16 vCPUs (Intel Xeon).", "phonopy, phonon spectrum and thermal properties from given force constants (24 atoms): 6 s on 4 vCPUs (AMD EPYC).", "phonopy, phonon density of states from given force constants (24 atoms): 3 s on 4 vCPUs (AMD EPYC).", "phonopy, phonon dispersion from given force constants (24 atoms): 1 s on 4 vCPUs (AMD EPYC).", "Together these used 11 vCPU-hours."]}}